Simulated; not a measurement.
{"reaction": "[Mn(NH₃)₂(H₂O)₄]²⁺ + NH₃ ⇌ [Mn(NH₃)₃(H₂O)₃]²⁺ + H₂O", "what": "Binding of NH₃, to give Mn(II) with 3 × ammonia, at a net charge of +2", "ligand": {"name": "ammonia", "as_a_neutral_molecule": "NH₃", "SMILES_without_its_movable_protons,_and_with_its_donors_numbered": "[NH3:1]"}, "about": "An equilibrium in water at 25 °C and infinite dilution, of the sort that decides what wet etches, cleans and polishes dissolve and keep in solution. A complex here has one central atom, and is given in its lowest form found, with whatever number of bound waters that has. Ions and ligands are crossed to fill series, so many of these species would really precipitate, polymerise or react further, or form too slowly to be seen, and none of that is considered.", "series": ["Binding of NH₃, to give M(II) with 3 × ammonia, at a net charge of +2", "Binding of L, with a charge of 0, to give Mn(II) with 3 × L, at a net charge of +2", "Binding of NH₃, to give Mn(II) with n × ammonia, at a net charge of +2"], "method": {"solvent": "There are two models of the water, both inside a continuum. The fuller one gives each solute 12 explicit outer waters, beyond any that are bound to its centre. The other has no outer waters. The continuum has no hydrogen bonds, and hydrates small or highly charged ions too weakly, so without outer waters a reaction that neutralises charge is often too favourable by many powers of ten.", "structures": "The learned potential OrbMol-v2, with a cheap continuum and corrections from DFT, searched the number of bound waters, the donors, the protons' places, the shape and the conformation. The lowest forms were then relaxed in B3LYP-D4 by PySCF, in C-PCM water with SMD's radii, with def2-SVP on H to F, def2-TZVP on heavier atoms (less the main groups' f functions), and diffuse functions on N, chalcogens and halogens. They were ranked by their free energy in ωB97M-V, the main method, less 8 kJ/mol for each bound water, which is our estimate of its gain from outer waters. The lowest was given outer waters, as were any close second and any likely form with one or two more bound waters, which may last only among outer ones. The lowest of those was then taken, by that method and the potential's vibrations, or by DFT's own where those were in doubt. It's used in every method. The model with no outer waters uses the form from which that cluster was begun, which needn't be its own lowest. Except under its clusters, a species is described below as it is with no outer waters.", "outer_waters": "The learned potential searched about 250 arrangements of the outer waters on that form, and B3LYP-D4 relaxed the whole of the likeliest cluster in which the solute keeps its protons and ligands. Its vibrations are from one-sided differences of DFT's forces, less the potential's estimate of their anharmonic error. A solute X has the chemical potential of X(H₂O)₁₂, less that of (H₂O)₁₂ at a twelfth of the liquid's concentration. One minimum so stands for the liquid's many arrangements. Bound waters may come off as it relaxes, which leaves more than 12 outer ones, and those further ones are subtracted at water's own chemical potential. The solute's conformation isn't searched again among the waters, so it may keep an inner hydrogen bond that they would really open. A free ligand, or an ion with only water's ligands, usually has the mean of two or three independent searches. Any CCSD(T) value with outer waters is ωB97M-V's, plus what CCSD(T) changes in the reaction without them, in which each proton is for this counted as H₃O⁺ less H₂O. There is none if a species has another form among the waters.", "free_energies": "All methods share the terms for nuclear motion: a rigid rotor with B3LYP-D4's unscaled harmonic vibrations, from differences of its forces, with Grimme's free-rotor entropy for modes under about 100 cm⁻¹. Small imaginary wavenumbers, which waters' nearly free turns often give, count as real. The terms include the spin's multiplicity and the symmetry number, which for a complex and its clusters is that of its donors on the nearest ideal polyhedron, halved if it's chiral and its ligand isn't. A linear complex has the whole molecule's, if that is larger. Other forms, conformers and orbital degeneracy aren't counted. Solutes are at 1 mol/L, and water is the pure liquid.", "energies": "Final energies are single points by PySCF, in the def2-TZVPD basis with density fitting, in SMD's continuum of water at 25 °C, with SMD18's radii for Br and I and at least 2 Å for each metal. Elements past Kr have def2's scalar-relativistic core potentials, and there is no other relativity, no spin–orbit coupling and no counterpoise correction. The second continuum is C-PCM, with 1.2 times the van der Waals radii (1.32 Å for H, and at least 2.4 Å for metals) and no surface tensions. The values in a vacuum are on the same structures. There most ions with two or more negative charges don't bind their last electrons, which only the basis holds in. Open shells are unrestricted. Several fillings of the centre's open shell were tried where its levels lie close.", "water": "With outer waters, a water molecule's chemical potential is the step from (H₂O)₁₂ to (H₂O)₁₃, by the means of about 16 searches of each. Without them, it's that of one molecule in the continuum, at 55.34 mol/L.", "properties": "Charges, spins and Wiberg's bond orders are of ωB97M-V's orbitals in SMD, in intrinsic atomic orbitals that are built on the free atoms' Hartree–Fock orbitals. The frontier levels are that calculation's too, where the lowest empty one is often a diffuse state, and the dipole is about the centre of mass.", "tests": "Of 464 species that were searched again with twice the starts, 13 came out over 14 kJ/mol lower with outer waters, which is 2.5 powers of ten in a constant, and 13 as much higher. The largest fall was 25 kJ/mol. Of 925 searches of outer waters on ions that had several, 1 ended over 25 kJ/mol above their middle one, or the lower of two. Such a stray is left out, but wouldn't be noticed in a complex with a ligand, which nearly always has only one. In 189 reactions with no outer waters, ωB97M-V/def2-QZVPPD was 2.9 kJ/mol from the main method on average (4.2% of their free energies' mean size). In 189 reactions with no outer waters, ωB97M-V by Psi4 was 0.9 kJ/mol from the main method on average (1.3% of their free energies' mean size).", "runs": "The runs below include those on rival forms, whose warnings needn't apply to the forms that are used."}, "results": [{"model": "with 12 outer waters", "equation": "[Mn(NH₃)₂(H₂O)₄]²⁺ + NH₃ ⇌ [Mn(NH₃)₃(H₂O)₃]²⁺ + H₂O", "known_error": "Against 553 binding constants that were measured, or follow from measured constants, ωB97M-V's values with 12 outer waters were 2.5 powers of ten off on average (50% of their mean size), with a mean error of +1.8. The other methods' average misses were: PBE0-D3(BJ) 3.3, r²SCAN-D4 2.9, CCSD(T) 2.5 (on 131). Between like-charged cases that differ only in the ion or the ligand, the 2741 changes were off by 67% of their measured mean size, and 92% of the 1754 of a power of ten or more had the right sign. Within one oxidation state, the 2708 changes were off by 67% of their measured mean size, and 92% of the 1736 of a power of ten or more had the right sign. The check of ωB97M-V, whose marks were 2 powers of ten, 50% and 85%, was missed. For the 270 with a ligand that we class, like this one, as binding by one donor, the mean error was +0.3, with a standard deviation of 1.9. For the 78 with this case's charges, the mean error was +2.4, with a standard deviation of 1.8. For the 22 with this ion, the mean error was +1.9, with a standard deviation of 3.3. For the 23 with this ligand, the mean error was +1.3, with a standard deviation of 1.1.", "scatter": "Independent searches of one solute's outer waters scatter by about 6 kJ/mol, which here is a standard deviation of about 1.5 in the value.", "log₁₀ K of binding": {"ωB97M-V": 2.7, "PBE0-D3(BJ)": 1.9, "r²SCAN-D4": 1.4}, "agreement": "The 3 methods agree in sign, and span 1.3, or 48% of ωB97M-V's value. They share the structures and the model of the water, whose errors aren't in that spread."}, {"model": "with no outer waters", "equation": "[Mn(NH₃)₂(H₂O)₄]²⁺ + NH₃ ⇌ [Mn(NH₃)₃(H₂O)₃]²⁺ + H₂O", "known_error": "Against 553 binding constants that were measured, or follow from measured constants, ωB97M-V's values with no outer waters were 9.3 powers of ten off on average (185% of their mean size), with a mean error of +9.3. The other methods' average misses were: PBE0-D3(BJ) 10.0, r²SCAN-D4 10.1, LC-ωPBE-D3(BJ) 10.4, CCSD(T) 9.1 (on 188). Between like-charged cases that differ only in the ion or the ligand, the 2741 changes were off by 121% of their measured mean size, and 93% of the 1754 of a power of ten or more had the right sign. Within one oxidation state, the 2708 changes were off by 120% of their measured mean size, and 93% of the 1736 of a power of ten or more had the right sign. The check of ωB97M-V, whose marks were 2 powers of ten, 50% and 85%, was missed. For the 270 with a ligand that we class, like this one, as binding by one donor, the mean error was +6.9, with a standard deviation of 5.1. For the 78 with this case's charges, the mean error was +4.3, with a standard deviation of 3.5. For the 22 with this ion, the mean error was +7.7, with a standard deviation of 5.3. For the 23 with this ligand, the mean error was +3.0, with a standard deviation of 1.5.", "log₁₀ K of binding": {"ωB97M-V": 2.2, "PBE0-D3(BJ)": 2.8, "r²SCAN-D4": 2.3, "LC-ωPBE-D3(BJ)": 2.9}, "agreement": "The 4 methods agree in sign, and span 0.7, or 32% of ωB97M-V's value. They share the structures and the model of the water, whose errors aren't in that spread.", "in_another_continuum": {"ωB97M-V in C-PCM": 2.1}}], "free_energy's_parts_kJ_per_mol": {"ωB97M-V energy in a vacuum": -40.4, "ωB97M-V SMD solvation": 11.1, "B3LYP-D4 nuclear motion, with spin and symmetry": 16.6, "total with no outer waters": -12.7, "ωB97M-V change to the model with outer waters": -2.9, "total with 12 outer waters": -15.6}, "species": [{"species": "[Mn(NH₃)₂(H₂O)₄]²⁺", "spin": "sextet", "spins_tried": ["sextet"], "ωB97M-V_⟨S²⟩": 8.752, "coordination_number": 6, "shape": "octahedral", "opposite_each_other": ["H₂O and H₂O", "H₂O and NH₃", "H₂O and NH₃"], "bonds_to_the_centre": [{"donor": "NH₃", "B3LYP-D4_lengths_Å": [2.227, 2.229], "ωB97M-V_bond_orders": [0.2, 0.2]}, {"donor": "H₂O", "B3LYP-D4_lengths_Å": [2.254, 2.255, 2.262, 2.264], "ωB97M-V_bond_orders": [0.14, 0.14, 0.14, 0.13]}], "ωB97M-V_charges_e": {"Mn": 1.45, "NH₃, on average": 0.12, "H₂O, on average": 0.08}, "ωB97M-V_spin_on_the_centre": 4.81, "most_positive_proton": {"on": "O", "ωB97M-V_charge_e": 0.432, "B3LYP-D4_bond_length_Å": 0.971}, "ωB97M-V_levels_eV": {"highest filled": -9.191, "lowest empty": 0.386}, "ωB97M-V_dipole_D": 2.61, "ωB97M-V_SMD_solvation_energy_kJ_per_mol": -848.8, "B3LYP-D4_zero_point_energy_kJ_per_mol": 446.2, "symmetry_number": 2, "searched": {"relaxations by the learned potential": 352, "constitutions ranked by DFT": 16, "forms that DFT began to relax": 9}, "other_forms": [{"form": "[Mn(NH₃)₂(H₂O)₃]²⁺", "spin": "sextet", "shape": "trigonal bipyramidal", "donors": {"NH₃": 2, "H₂O": 3}, "free_energy_above_it_with_no_outer_waters_kJ_per_mol": {"ωB97M-V": 15.3, "PBE0-D3(BJ)": 11.0, "r²SCAN-D4": 15.1, "LC-ωPBE-D3(BJ)": 9.4}}], "its_clusters_with_outer_waters": [{"hydrogen_bonds_given_to_the_outer_waters": 8, "hydrogen_bonds_taken_from_them": 2, "ωB97M-V_charge_on_them_e": 0.43, "B3LYP-D4_bonds_to_the_centre_Å": {"NH₃": [2.25, 2.254], "H₂O": [2.206, 2.227, 2.284, 2.299]}, "ωB97M-V_chemical_potential_less_that_with_no_outer_waters_kJ_per_mol": 0.4}]}, {"species": "NH₃", "spin": "singlet", "most_positive_proton": {"on": "N", "ωB97M-V_charge_e": 0.304, "B3LYP-D4_bond_length_Å": 1.023}, "ωB97M-V_most_negative_donor's_charge_e": -0.91, "ωB97M-V_levels_eV": {"highest filled": -10.225, "lowest empty": 1.528}, "ωB97M-V_dipole_D": 2.06, "ωB97M-V_SMD_solvation_energy_kJ_per_mol": -13.8, "B3LYP-D4_zero_point_energy_kJ_per_mol": 88.7, "symmetry_number": 3, "searched": {"relaxations by the learned potential": 88, "constitutions ranked by DFT": 1, "forms that DFT began to relax": 1}, "its_clusters_with_outer_waters": [{"hydrogen_bonds_given_to_the_outer_waters": 0, "hydrogen_bonds_taken_from_them": 1, "ωB97M-V_charge_on_them_e": -0.11, "ωB97M-V_chemical_potential_less_that_with_no_outer_waters_kJ_per_mol": 13.4}, {"hydrogen_bonds_given_to_the_outer_waters": 0, "hydrogen_bonds_taken_from_them": 1, "ωB97M-V_charge_on_them_e": -0.12, "ωB97M-V_chemical_potential_less_that_with_no_outer_waters_kJ_per_mol": 7.4}, {"hydrogen_bonds_given_to_the_outer_waters": 1, "hydrogen_bonds_taken_from_them": 1, "ωB97M-V_charge_on_them_e": -0.1, "ωB97M-V_chemical_potential_less_that_with_no_outer_waters_kJ_per_mol": 12.0}]}, {"species": "[Mn(NH₃)₃(H₂O)₃]²⁺", "spin": "sextet", "spins_tried": ["sextet"], "ωB97M-V_⟨S²⟩": 8.752, "coordination_number": 6, "shape": "octahedral", "opposite_each_other": ["H₂O and NH₃", "H₂O and NH₃", "H₂O and NH₃"], "bonds_to_the_centre": [{"donor": "NH₃", "B3LYP-D4_lengths_Å": [2.241, 2.241, 2.242], "ωB97M-V_bond_orders": [0.2, 0.2, 0.2]}, {"donor": "H₂O", "B3LYP-D4_lengths_Å": [2.286, 2.287, 2.29], "ωB97M-V_bond_orders": [0.13, 0.13, 0.13]}], "ωB97M-V_charges_e": {"Mn": 1.44, "NH₃, on average": 0.12, "H₂O, on average": 0.07}, "ωB97M-V_spin_on_the_centre": 4.81, "most_positive_proton": {"on": "O", "ωB97M-V_charge_e": 0.429, "B3LYP-D4_bond_length_Å": 0.971}, "ωB97M-V_levels_eV": {"highest filled": -9.13, "lowest empty": 0.427}, "ωB97M-V_dipole_D": 3.13, "ωB97M-V_SMD_solvation_energy_kJ_per_mol": -820.7, "B3LYP-D4_zero_point_energy_kJ_per_mol": 481.8, "symmetry_number": 3, "searched": {"relaxations by the learned potential": 352, "constitutions ranked by DFT": 14, "forms that DFT began to relax": 9}, "other_forms": [{"form": "[Mn(NH₃)₃(H₂O)₂]²⁺", "spin": "sextet", "shape": "trigonal bipyramidal", "donors": {"NH₃": 3, "H₂O": 2}, "free_energy_above_it_with_no_outer_waters_kJ_per_mol": {"ωB97M-V": 11.7, "PBE0-D3(BJ)": 6.8, "r²SCAN-D4": 10.6, "LC-ωPBE-D3(BJ)": 4.9}}, {"form": "[Mn(NH₃)₃(H₂O)]²⁺", "spin": "sextet", "shape": "tetrahedral", "donors": {"NH₃": 3, "H₂O": 1}, "free_energy_above_it_with_no_outer_waters_kJ_per_mol": {"ωB97M-V": 21.3, "PBE0-D3(BJ)": 12.9, "r²SCAN-D4": 20.9, "LC-ωPBE-D3(BJ)": 9.1}}], "B3LYP-D4_harmonic_wavenumbers_cm⁻¹": "33i 31 61 64 71 73 82 95 101 105 107 113 116 120 135 205 207 273 308 314 323 327 332 336 444 454 458 469 483 488 507 508 512 1177 1178 1179 1576 1578 1579 1585 1586 1587 1589 1590 1590 3449 3450 3451 3560 3561 3561 3562 3562 3562 3757 3757 3760 3834 3834 3836", "B3LYP-D4_atoms_Å": "Mn 0.000 0.000 0.000; N -0.648 1.292 1.713; H 0.135 1.602 2.294; H -1.302 0.816 2.341; H -1.123 2.140 1.393; N -2.049 -0.770 -0.482; H -2.547 -1.093 0.352; H -2.026 -1.563 -1.128; H -2.647 -0.062 -0.916; N 0.594 -1.762 1.253; H -0.057 -1.935 2.024; H 1.517 -1.640 1.678; H 0.639 -2.632 0.715; O -0.358 1.710 -1.476; O 0.959 -1.062 -1.788; O 2.064 0.970 0.155; H -0.888 1.512 -2.264; H 0.445 2.140 -1.812; H 0.786 -0.655 -2.652; H 0.737 -2.000 -1.903; H 2.404 1.136 1.049; H 2.775 0.493 -0.302", "its_clusters_with_outer_waters": [{"hydrogen_bonds_given_to_the_outer_waters": 8, "hydrogen_bonds_taken_from_them": 2, "ωB97M-V_charge_on_them_e": 0.38, "B3LYP-D4_bonds_to_the_centre_Å": {"NH₃": [2.256, 2.26, 2.267], "H₂O": [2.25, 2.28, 2.284]}, "ωB97M-V_chemical_potential_less_that_with_no_outer_waters_kJ_per_mol": -0.6}], "the_first_cluster's_B3LYP-D4_atoms_Å": "Mn 0.000 0.000 0.000; N -0.809 1.262 1.701; H -0.082 1.810 2.167; H -1.263 0.705 2.428; H -1.508 1.933 1.372; N -2.070 -0.710 -0.564; H -2.112 -1.728 -0.683; H -2.408 -0.302 -1.438; H -2.767 -0.476 0.147; N 0.424 -1.827 1.254; H -0.418 -2.265 1.642; H 1.033 -1.606 2.045; H 0.902 -2.551 0.713; O -0.200 1.795 -1.392; O 0.875 -1.080 -1.812; O 2.059 0.738 0.527; H -0.966 1.728 -2.010; H 0.592 1.855 -1.991; H 0.539 -0.746 -2.683; H 0.725 -2.061 -1.789; H 2.146 1.683 0.823; H 2.713 0.597 -0.189; O -4.437 0.107 -3.064; H -4.279 -0.840 -3.204; H -4.814 0.159 -2.172; O 3.366 0.011 -1.797; H 2.571 -0.574 -1.872; H 4.138 -0.534 -2.009; O 2.374 4.616 -2.170; H 2.184 5.312 -2.817; H 1.613 4.630 -1.543; O 0.484 -3.730 -1.522; H -0.432 -3.837 -1.160; H 0.512 -4.277 -2.320; O 1.240 3.000 4.041; H 0.377 3.411 4.204; H 1.112 2.068 4.279; O 0.146 0.115 -4.175; H -0.711 0.554 -3.975; H 0.803 0.823 -4.021; O 1.951 2.037 -3.048; H 2.633 1.448 -2.658; H 2.201 2.963 -2.815; O 0.313 4.254 -0.354; H -0.039 3.396 -0.703; H -0.453 4.828 -0.203; O -2.153 -3.272 2.219; H -2.989 -2.861 2.492; H -2.023 -4.004 2.843; O 2.187 3.284 1.428; H 1.485 3.722 0.896; H 1.826 3.218 2.340; O -2.122 1.534 -3.340; H -2.324 2.327 -3.859; H -2.977 1.045 -3.245; O -2.031 -3.820 -0.475; H -2.107 -3.719 0.504; H -2.619 -4.552 -0.711"}], "run_times": ["a search by a learned potential (OrbMol-v2, with a cheap continuum), with single points by B3LYP-D4 in C-PCM water in PySCF, 4 runs (3 to 25 atoms): 18 to 267 s each on 8 vCPUs (AMD EPYC, Intel Xeon).", "relaxation of the likeliest forms by B3LYP-D4 in C-PCM water, in PySCF, 3 runs (21 to 25 atoms): 113 to 801 s each on 8 vCPUs (AMD EPYC).", "a search by a learned potential (OrbMol-v2, with a cheap continuum), with single points and forces by B3LYP-D4 in C-PCM water in PySCF, 2 runs (22 to 24 atoms): 254 to 359 s each on 8 vCPUs (AMD EPYC).", "relaxation of the likeliest forms by B3LYP-D4 in C-PCM water, in PySCF, 2 runs (3 to 4 atoms): 17 to 23 s each on 4 vCPUs (AMD EPYC).", "vibrations by B3LYP-D4 in C-PCM water, in PySCF, 2 runs (3 to 4 atoms): 5 to 7 s each on 4 vCPUs (AMD EPYC).", "def2-TZVPD single points in PySCF, in four functionals in SMD water, and in ωB97M-V also in C-PCM and a vacuum, 10 runs (3 to 22 atoms): 11 to 694 s each on 4 vCPUs (AMD EPYC).", "vibrations by B3LYP-D4 in C-PCM water, in PySCF, 5 runs (16 to 22 atoms): 224 to 609 s each on 16 vCPUs (Intel Xeon).", "a search of outer waters by a learned potential (OrbMol-v2, with a cheap continuum), 5 runs (40 to 58 atoms): 514 to 1,104 s each on 32 vCPUs (AMD EPYC, Intel Xeon).", "relaxation with outer waters by B3LYP-D4 in C-PCM water, in PySCF, 5 runs (40 to 58 atoms): 252 to 1,653 s each on 16 vCPUs (AMD EPYC, Intel Xeon).", "vibrations with outer waters by B3LYP-D4 in C-PCM water, in PySCF, 9 runs (40 to 58 atoms): 763 to 2,191 s each on 32 vCPUs (AMD EPYC, Intel Xeon).", "def2-TZVPD single points in PySCF, in three functionals in SMD water, 2 runs (57 to 58 atoms): 1,395 to 1,757 s each on 16 vCPUs (AMD EPYC).", "def2-TZVPD single points in PySCF, in three functionals in SMD water, 3 runs (40 atoms): 663 to 699 s each on 8 vCPUs (AMD EPYC)."]}